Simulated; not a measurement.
{"series": "dissociative adsorption, as the face changes (reaction: SiH₃CH₃(g) → SiH₂CH₃* + H*; crystal: Si; cover of the other sites: H; site's atoms: Si and Ge)", "what_changes": "the face", "about": "These values are gathered from the members' own records, and the series may have further members that aren't given here. A pair of members is compared in the methods that have both. The methods disagree on it if two put it in opposite orders, each by more than any stated margin, and it's otherwise too close to tell if one is within that margin. Signs are counted likewise. A percentage is null where the mean size is within the margin. Agreement between methods doesn't show that they're right.", "quantities": [{"quantity": "the barrier from the lowest earlier minimum on the surface to the saddle, in eV", "methods_and_checks": [{"for": ["(001)-2×1 with rebonded SB steps, at two neighbouring rebonded atoms at a step's foot (bare Si and bare Ge)"], "about": "Plane-wave PAW DFT on slabs in the DFT code, with no zero-point terms. A learned potential proposed the structures, r²SCAN+rVV10 converged them, and any other method is a single point on those. This sort of step missed our check against measurements. Against 3 measured activation energies of hydrides' and HCl's sticking on Si(001) and Ge(001), with zero-point terms added and the lowest of our mechanisms for each, r²SCAN+rVV10 was off by 0.33 eV on average (98% of their mean size), and too low in each. On the same structures the error was 0.26 eV (77%) in HSE06-D3(BJ), 0.21 eV (62%) in rev-vdW-DF2, 0.19 eV (57%) in RPBE. An apparent activation energy of sticking is only a rough measure of the saddle's energy from the gas. RPBE has no dispersion term, so can put a state that dispersion binds, as it does a large adsorbed molecule, far too high. The methods' agreement is therefore also counted without it."}, {"for": ["(001)-2×1, at the two atoms of one dimer (bare Si and bare Ge)", "(110), at two bonded surface atoms (bare Si and bare Ge)"], "about": "Plane-wave PAW DFT on slabs in the DFT code, with no zero-point terms. A learned potential proposed the structures, r²SCAN+rVV10 converged them, and any other method is a single point on those. This sort of step missed our check against measurements. Against 3 measured activation energies of hydrides' and HCl's sticking on Si(001) and Ge(001), with zero-point terms added and the lowest of our mechanisms for each, r²SCAN+rVV10 was off by 0.33 eV on average (98% of their mean size), and too low in each. On the same structures the error was 0.26 eV (77%) in HSE06-D3(BJ), 0.21 eV (62%) in rev-vdW-DF2, 0.19 eV (57%) in RPBE. An apparent activation energy of sticking is only a rough measure of the saddle's energy from the gas. RPBE has no dispersion term, so can put a state that dispersion binds, as it does a large adsorbed molecule, far too high. The methods' agreement is therefore also counted without it. A value “on a cluster” is a hybrid's on the slab, corrected to the named method on a cluster that is cut from it, and so isn't independent of that hybrid's."}], "members": [{"member": "(001)-2×1 with rebonded SB steps, at two neighbouring rebonded atoms at a step's foot (bare Si and bare Ge)", "r²SCAN+rVV10": 0.2, "HSE06-D3(BJ)": 0.27, "rev-vdW-DF2": 0.24, "RPBE": 0.1}, {"member": "(001)-2×1, at the two atoms of one dimer (bare Si and bare Ge)", "r²SCAN+rVV10": 0.3, "CCSD(T) on a cluster": 0.41, "HSE06-D3(BJ)": 0.34, "rev-vdW-DF2": 0.4, "RPBE": 0.41, "ωB97M-V": 0.45}, {"member": "(110), at two bonded surface atoms (bare Si and bare Ge)", "r²SCAN+rVV10": 0.47, "CCSD(T) on a cluster": 0.6, "HSE06-D3(BJ)": 0.5, "rev-vdW-DF2": 0.54, "RPBE": 0.48, "ωB97M-V on a cluster": 0.6}], "agreement": {"margin": 0.03, "all methods but RPBE and CCSD(T) on a cluster and ωB97M-V on a cluster": {"on_each_member's_sign": {"agree": 3, "disagree": 0}, "on_each_pair's_order": {"agree": 3, "disagree": 0}}, "all methods": {"on_each_member's_sign": {"agree": 3, "disagree": 0}, "on_each_pair's_order": {"agree": 3, "disagree": 0}}, "HSE06-D3(BJ) against r²SCAN+rVV10": {"on_each_member's_sign": {"agree": 3, "disagree": 0}, "on_each_pair's_order": {"agree": 3, "disagree": 0}, "mean_difference": 0.0467, "mean_absolute_difference_as_percent_of_the_mean_size": 14.4, "mean_absolute_difference_in_changes_between_members_as_percent_of_their_mean_size": 14.8}, "rev-vdW-DF2 against r²SCAN+rVV10": {"on_each_member's_sign": {"agree": 3, "disagree": 0}, "on_each_pair's_order": {"agree": 3, "disagree": 0}, "mean_difference": 0.07, "mean_absolute_difference_as_percent_of_the_mean_size": 21.6, "mean_absolute_difference_in_changes_between_members_as_percent_of_their_mean_size": 22.2}, "RPBE against r²SCAN+rVV10": {"on_each_member's_sign": {"agree": 3, "disagree": 0}, "on_each_pair's_order": {"agree": 3, "disagree": 0}, "mean_difference": 0.00667, "mean_absolute_difference_as_percent_of_the_mean_size": 22.7, "mean_absolute_difference_in_changes_between_members_as_percent_of_their_mean_size": 77.8}, "CCSD(T) on a cluster against r²SCAN+rVV10": {"on_each_member's_sign": {"agree": 2, "disagree": 0}, "on_each_pair's_order": {"agree": 1, "disagree": 0}, "mean_difference": 0.12, "mean_absolute_difference_as_percent_of_the_mean_size": 31.2, "mean_absolute_difference_in_changes_between_members_as_percent_of_their_mean_size": 11.8}}}, {"quantity": "the largest rise on the whole way from the reactants to the products, any desorption included, in eV", "methods_and_checks": [{"for": ["(001)-2×1 with rebonded SB steps, at two neighbouring rebonded atoms at a step's foot (bare Si and bare Ge)"], "about": "Plane-wave PAW DFT on slabs in the DFT code, with no zero-point terms. A learned potential proposed the structures, r²SCAN+rVV10 converged them, and any other method is a single point on those. This sort of step missed our check against measurements. Against 3 measured activation energies of hydrides' and HCl's sticking on Si(001) and Ge(001), with zero-point terms added and the lowest of our mechanisms for each, r²SCAN+rVV10 was off by 0.33 eV on average (98% of their mean size), and too low in each. On the same structures the error was 0.26 eV (77%) in HSE06-D3(BJ), 0.21 eV (62%) in rev-vdW-DF2, 0.19 eV (57%) in RPBE. An apparent activation energy of sticking is only a rough measure of the saddle's energy from the gas. RPBE has no dispersion term, so can put a state that dispersion binds, as it does a large adsorbed molecule, far too high. The methods' agreement is therefore also counted without it."}, {"for": ["(001)-2×1, at the two atoms of one dimer (bare Si and bare Ge)", "(110), at two bonded surface atoms (bare Si and bare Ge)"], "about": "Plane-wave PAW DFT on slabs in the DFT code, with no zero-point terms. A learned potential proposed the structures, r²SCAN+rVV10 converged them, and any other method is a single point on those. This sort of step missed our check against measurements. Against 3 measured activation energies of hydrides' and HCl's sticking on Si(001) and Ge(001), with zero-point terms added and the lowest of our mechanisms for each, r²SCAN+rVV10 was off by 0.33 eV on average (98% of their mean size), and too low in each. On the same structures the error was 0.26 eV (77%) in HSE06-D3(BJ), 0.21 eV (62%) in rev-vdW-DF2, 0.19 eV (57%) in RPBE. An apparent activation energy of sticking is only a rough measure of the saddle's energy from the gas. RPBE has no dispersion term, so can put a state that dispersion binds, as it does a large adsorbed molecule, far too high. The methods' agreement is therefore also counted without it. A value “on a cluster” is a hybrid's on the slab, corrected to the named method on a cluster that is cut from it, and so isn't independent of that hybrid's."}], "members": [{"member": "(001)-2×1 with rebonded SB steps, at two neighbouring rebonded atoms at a step's foot (bare Si and bare Ge)", "r²SCAN+rVV10": 0.2, "HSE06-D3(BJ)": 0.27, "rev-vdW-DF2": 0.24, "RPBE": 0.1}, {"member": "(001)-2×1, at the two atoms of one dimer (bare Si and bare Ge)", "r²SCAN+rVV10": 0.3, "CCSD(T) on a cluster": 0.41, "HSE06-D3(BJ)": 0.34, "rev-vdW-DF2": 0.4, "RPBE": 0.41, "ωB97M-V": 0.45}, {"member": "(110), at two bonded surface atoms (bare Si and bare Ge)", "r²SCAN+rVV10": 0.47, "CCSD(T) on a cluster": 0.6, "HSE06-D3(BJ)": 0.5, "rev-vdW-DF2": 0.54, "RPBE": 0.63, "ωB97M-V on a cluster": 0.6}], "agreement": {"margin": 0.03, "all methods but RPBE and CCSD(T) on a cluster and ωB97M-V on a cluster": {"on_each_member's_sign": {"agree": 3, "disagree": 0}, "on_each_pair's_order": {"agree": 3, "disagree": 0}}, "all methods": {"on_each_member's_sign": {"agree": 3, "disagree": 0}, "on_each_pair's_order": {"agree": 3, "disagree": 0}}, "HSE06-D3(BJ) against r²SCAN+rVV10": {"on_each_member's_sign": {"agree": 3, "disagree": 0}, "on_each_pair's_order": {"agree": 3, "disagree": 0}, "mean_difference": 0.0467, "mean_absolute_difference_as_percent_of_the_mean_size": 14.4, "mean_absolute_difference_in_changes_between_members_as_percent_of_their_mean_size": 14.8}, "rev-vdW-DF2 against r²SCAN+rVV10": {"on_each_member's_sign": {"agree": 3, "disagree": 0}, "on_each_pair's_order": {"agree": 3, "disagree": 0}, "mean_difference": 0.07, "mean_absolute_difference_as_percent_of_the_mean_size": 21.6, "mean_absolute_difference_in_changes_between_members_as_percent_of_their_mean_size": 22.2}, "RPBE against r²SCAN+rVV10": {"on_each_member's_sign": {"agree": 3, "disagree": 0}, "on_each_pair's_order": {"agree": 3, "disagree": 0}, "mean_difference": 0.0567, "mean_absolute_difference_as_percent_of_the_mean_size": 38.1, "mean_absolute_difference_in_changes_between_members_as_percent_of_their_mean_size": 96.3}, "CCSD(T) on a cluster against r²SCAN+rVV10": {"on_each_member's_sign": {"agree": 2, "disagree": 0}, "on_each_pair's_order": {"agree": 1, "disagree": 0}, "mean_difference": 0.12, "mean_absolute_difference_as_percent_of_the_mean_size": 31.2, "mean_absolute_difference_in_changes_between_members_as_percent_of_their_mean_size": 11.8}}}, {"quantity": "the saddle's energy from the gas, in eV", "methods_and_checks": [{"for": ["(001)-2×1 with rebonded SB steps, at two neighbouring rebonded atoms at a step's foot (bare Si and bare Ge)"], "about": "Plane-wave PAW DFT on slabs in the DFT code, with no zero-point terms. A learned potential proposed the structures, r²SCAN+rVV10 converged them, and any other method is a single point on those. This sort of step missed our check against measurements. Against 3 measured activation energies of hydrides' and HCl's sticking on Si(001) and Ge(001), with zero-point terms added and the lowest of our mechanisms for each, r²SCAN+rVV10 was off by 0.33 eV on average (98% of their mean size), and too low in each. On the same structures the error was 0.26 eV (77%) in HSE06-D3(BJ), 0.21 eV (62%) in rev-vdW-DF2, 0.19 eV (57%) in RPBE. An apparent activation energy of sticking is only a rough measure of the saddle's energy from the gas. RPBE has no dispersion term, so can put a state that dispersion binds, as it does a large adsorbed molecule, far too high. The methods' agreement is therefore also counted without it."}, {"for": ["(001)-2×1, at the two atoms of one dimer (bare Si and bare Ge)", "(110), at two bonded surface atoms (bare Si and bare Ge)"], "about": "Plane-wave PAW DFT on slabs in the DFT code, with no zero-point terms. A learned potential proposed the structures, r²SCAN+rVV10 converged them, and any other method is a single point on those. This sort of step missed our check against measurements. Against 3 measured activation energies of hydrides' and HCl's sticking on Si(001) and Ge(001), with zero-point terms added and the lowest of our mechanisms for each, r²SCAN+rVV10 was off by 0.33 eV on average (98% of their mean size), and too low in each. On the same structures the error was 0.26 eV (77%) in HSE06-D3(BJ), 0.21 eV (62%) in rev-vdW-DF2, 0.19 eV (57%) in RPBE. An apparent activation energy of sticking is only a rough measure of the saddle's energy from the gas. RPBE has no dispersion term, so can put a state that dispersion binds, as it does a large adsorbed molecule, far too high. The methods' agreement is therefore also counted without it. A value “on a cluster” is a hybrid's on the slab, corrected to the named method on a cluster that is cut from it, and so isn't independent of that hybrid's."}], "members": [{"member": "(001)-2×1 with rebonded SB steps, at two neighbouring rebonded atoms at a step's foot (bare Si and bare Ge)", "r²SCAN+rVV10": -0.33, "HSE06-D3(BJ)": -0.41, "rev-vdW-DF2": -0.48, "RPBE": 0.04}, {"member": "(001)-2×1, at the two atoms of one dimer (bare Si and bare Ge)", "r²SCAN+rVV10": -0.22, "CCSD(T) on a cluster": -0.1, "HSE06-D3(BJ)": -0.29, "rev-vdW-DF2": -0.08, "RPBE": 0.4, "ωB97M-V": -0.16}, {"member": "(110), at two bonded surface atoms (bare Si and bare Ge)", "r²SCAN+rVV10": -0.06, "CCSD(T) on a cluster": 0.09, "HSE06-D3(BJ)": -0.13, "rev-vdW-DF2": 0.07, "RPBE": 0.63, "ωB97M-V on a cluster": 0.03}], "agreement": {"margin": 0.03, "all methods but RPBE and CCSD(T) on a cluster and ωB97M-V on a cluster": {"on_each_member's_sign": {"agree": 2, "disagree": 1}, "on_each_pair's_order": {"agree": 3, "disagree": 0}}, "all methods": {"on_each_member's_sign": {"agree": 0, "disagree": 3}, "on_each_pair's_order": {"agree": 3, "disagree": 0}}, "HSE06-D3(BJ) against r²SCAN+rVV10": {"on_each_member's_sign": {"agree": 3, "disagree": 0}, "on_each_pair's_order": {"agree": 3, "disagree": 0}, "mean_difference": -0.0733, "mean_absolute_difference_as_percent_of_the_mean_size": 36.1, "mean_absolute_difference_in_changes_between_members_as_percent_of_their_mean_size": 3.7}, "rev-vdW-DF2 against r²SCAN+rVV10": {"on_each_member's_sign": {"agree": 2, "disagree": 1}, "on_each_pair's_order": {"agree": 3, "disagree": 0}, "mean_difference": 0.04, "mean_absolute_difference_as_percent_of_the_mean_size": 68.9, "mean_absolute_difference_in_changes_between_members_as_percent_of_their_mean_size": 107.4}, "RPBE against r²SCAN+rVV10": {"on_each_member's_sign": {"agree": 0, "disagree": 3}, "on_each_pair's_order": {"agree": 3, "disagree": 0}, "mean_difference": 0.56, "mean_absolute_difference_as_percent_of_the_mean_size": 275.4, "mean_absolute_difference_in_changes_between_members_as_percent_of_their_mean_size": 118.5}, "CCSD(T) on a cluster against r²SCAN+rVV10": {"on_each_member's_sign": {"agree": 1, "disagree": 1}, "on_each_pair's_order": {"agree": 1, "disagree": 0}, "mean_difference": 0.135, "mean_absolute_difference_as_percent_of_the_mean_size": 96.4, "mean_absolute_difference_in_changes_between_members_as_percent_of_their_mean_size": 18.8}}}, {"quantity": "the adsorption energy, in eV", "methods_and_checks": [{"for": ["(001)-2×1 with rebonded SB steps, at two neighbouring rebonded atoms at a step's foot (bare Si and bare Ge)"], "about": "Plane-wave PAW DFT on slabs in the DFT code, with no zero-point terms. A learned potential proposed the structures, r²SCAN+rVV10 converged them, and any other method is a single point on those. This sort of step missed our check against measurements. Against 3 measured activation energies of hydrides' and HCl's sticking on Si(001) and Ge(001), with zero-point terms added and the lowest of our mechanisms for each, r²SCAN+rVV10 was off by 0.33 eV on average (98% of their mean size), and too low in each. On the same structures the error was 0.26 eV (77%) in HSE06-D3(BJ), 0.21 eV (62%) in rev-vdW-DF2, 0.19 eV (57%) in RPBE. An apparent activation energy of sticking is only a rough measure of the saddle's energy from the gas. RPBE has no dispersion term, so can put a state that dispersion binds, as it does a large adsorbed molecule, far too high. The methods' agreement is therefore also counted without it."}, {"for": ["(001)-2×1, at the two atoms of one dimer (bare Si and bare Ge)", "(110), at two bonded surface atoms (bare Si and bare Ge)"], "about": "Plane-wave PAW DFT on slabs in the DFT code, with no zero-point terms. A learned potential proposed the structures, r²SCAN+rVV10 converged them, and any other method is a single point on those. This sort of step missed our check against measurements. Against 3 measured activation energies of hydrides' and HCl's sticking on Si(001) and Ge(001), with zero-point terms added and the lowest of our mechanisms for each, r²SCAN+rVV10 was off by 0.33 eV on average (98% of their mean size), and too low in each. On the same structures the error was 0.26 eV (77%) in HSE06-D3(BJ), 0.21 eV (62%) in rev-vdW-DF2, 0.19 eV (57%) in RPBE. An apparent activation energy of sticking is only a rough measure of the saddle's energy from the gas. RPBE has no dispersion term, so can put a state that dispersion binds, as it does a large adsorbed molecule, far too high. The methods' agreement is therefore also counted without it. A value “on a cluster” is a hybrid's on the slab, corrected to the named method on a cluster that is cut from it, and so isn't independent of that hybrid's."}], "members": [{"member": "(001)-2×1 with rebonded SB steps, at two neighbouring rebonded atoms at a step's foot (bare Si and bare Ge)", "r²SCAN+rVV10": -0.53, "HSE06-D3(BJ)": -0.68, "rev-vdW-DF2": -0.72, "RPBE": -0.06}, {"member": "(001)-2×1, at the two atoms of one dimer (bare Si and bare Ge)", "r²SCAN+rVV10": -0.53, "CCSD(T) on a cluster": -0.52, "HSE06-D3(BJ)": -0.63, "rev-vdW-DF2": -0.48, "RPBE": -0.01, "ωB97M-V": -0.6}, {"member": "(110), at two bonded surface atoms (bare Si and bare Ge)", "r²SCAN+rVV10": -0.53, "CCSD(T) on a cluster": -0.5, "HSE06-D3(BJ)": -0.63, "rev-vdW-DF2": -0.47, "RPBE": 0.14, "ωB97M-V on a cluster": -0.58}], "agreement": {"margin": 0.03, "all methods but RPBE and CCSD(T) on a cluster and ωB97M-V on a cluster": {"on_each_member's_sign": {"agree": 3, "disagree": 0}, "on_each_pair's_order": {"agree": 0, "disagree": 0, "too_close_to_tell": 3}}, "all methods": {"on_each_member's_sign": {"agree": 1, "disagree": 1, "too_close_to_tell": 1}, "on_each_pair's_order": {"agree": 0, "disagree": 0, "too_close_to_tell": 3}}, "HSE06-D3(BJ) against r²SCAN+rVV10": {"on_each_member's_sign": {"agree": 3, "disagree": 0}, "on_each_pair's_order": {"agree": 0, "disagree": 0, "too_close_to_tell": 3}, "mean_difference": -0.117, "mean_absolute_difference_as_percent_of_the_mean_size": 22.0, "mean_absolute_difference_in_changes_between_members_as_percent_of_their_mean_size": null}, "rev-vdW-DF2 against r²SCAN+rVV10": {"on_each_member's_sign": {"agree": 3, "disagree": 0}, "on_each_pair's_order": {"agree": 0, "disagree": 0, "too_close_to_tell": 3}, "mean_difference": -0.0267, "mean_absolute_difference_as_percent_of_the_mean_size": 18.9, "mean_absolute_difference_in_changes_between_members_as_percent_of_their_mean_size": null}, "RPBE against r²SCAN+rVV10": {"on_each_member's_sign": {"agree": 1, "disagree": 1, "too_close_to_tell": 1}, "on_each_pair's_order": {"agree": 0, "disagree": 0, "too_close_to_tell": 3}, "mean_difference": 0.553, "mean_absolute_difference_as_percent_of_the_mean_size": 104.4, "mean_absolute_difference_in_changes_between_members_as_percent_of_their_mean_size": null}, "CCSD(T) on a cluster against r²SCAN+rVV10": {"on_each_member's_sign": {"agree": 2, "disagree": 0}, "on_each_pair's_order": {"agree": 0, "disagree": 0, "too_close_to_tell": 1}, "mean_difference": 0.02, "mean_absolute_difference_as_percent_of_the_mean_size": 3.8, "mean_absolute_difference_in_changes_between_members_as_percent_of_their_mean_size": null}}}, {"quantity": "the reaction energy, in eV", "methods_and_checks": [{"for": ["(001)-2×1 with rebonded SB steps, at two neighbouring rebonded atoms at a step's foot (bare Si and bare Ge)"], "about": "Plane-wave PAW DFT on slabs in the DFT code, with no zero-point terms. A learned potential proposed the structures, r²SCAN+rVV10 converged them, and any other method is a single point on those. This sort of step missed our check against measurements. Against 3 measured activation energies of hydrides' and HCl's sticking on Si(001) and Ge(001), with zero-point terms added and the lowest of our mechanisms for each, r²SCAN+rVV10 was off by 0.33 eV on average (98% of their mean size), and too low in each. On the same structures the error was 0.26 eV (77%) in HSE06-D3(BJ), 0.21 eV (62%) in rev-vdW-DF2, 0.19 eV (57%) in RPBE. An apparent activation energy of sticking is only a rough measure of the saddle's energy from the gas. RPBE has no dispersion term, so can put a state that dispersion binds, as it does a large adsorbed molecule, far too high. The methods' agreement is therefore also counted without it."}, {"for": ["(001)-2×1, at the two atoms of one dimer (bare Si and bare Ge)", "(110), at two bonded surface atoms (bare Si and bare Ge)"], "about": "Plane-wave PAW DFT on slabs in the DFT code, with no zero-point terms. A learned potential proposed the structures, r²SCAN+rVV10 converged them, and any other method is a single point on those. This sort of step missed our check against measurements. Against 3 measured activation energies of hydrides' and HCl's sticking on Si(001) and Ge(001), with zero-point terms added and the lowest of our mechanisms for each, r²SCAN+rVV10 was off by 0.33 eV on average (98% of their mean size), and too low in each. On the same structures the error was 0.26 eV (77%) in HSE06-D3(BJ), 0.21 eV (62%) in rev-vdW-DF2, 0.19 eV (57%) in RPBE. An apparent activation energy of sticking is only a rough measure of the saddle's energy from the gas. RPBE has no dispersion term, so can put a state that dispersion binds, as it does a large adsorbed molecule, far too high. The methods' agreement is therefore also counted without it. A value “on a cluster” is a hybrid's on the slab, corrected to the named method on a cluster that is cut from it, and so isn't independent of that hybrid's."}], "members": [{"member": "(001)-2×1 with rebonded SB steps, at two neighbouring rebonded atoms at a step's foot (bare Si and bare Ge)", "r²SCAN+rVV10": -2.35, "HSE06-D3(BJ)": -2.49, "rev-vdW-DF2": -2.27, "RPBE": -1.78}, {"member": "(001)-2×1, at the two atoms of one dimer (bare Si and bare Ge)", "r²SCAN+rVV10": -2.18, "CCSD(T) on a cluster": -2.28, "HSE06-D3(BJ)": -2.28, "rev-vdW-DF2": -1.91, "RPBE": -1.39, "ωB97M-V": -2.3}, {"member": "(110), at two bonded surface atoms (bare Si and bare Ge)", "r²SCAN+rVV10": -2.11, "CCSD(T) on a cluster": -2.19, "HSE06-D3(BJ)": -2.23, "rev-vdW-DF2": -1.82, "RPBE": -1.26, "ωB97M-V on a cluster": -2.19}], "agreement": {"margin": 0.03, "all methods but RPBE and CCSD(T) on a cluster and ωB97M-V on a cluster": {"on_each_member's_sign": {"agree": 3, "disagree": 0}, "on_each_pair's_order": {"agree": 3, "disagree": 0}}, "all methods": {"on_each_member's_sign": {"agree": 3, "disagree": 0}, "on_each_pair's_order": {"agree": 3, "disagree": 0}}, "HSE06-D3(BJ) against r²SCAN+rVV10": {"on_each_member's_sign": {"agree": 3, "disagree": 0}, "on_each_pair's_order": {"agree": 3, "disagree": 0}, "mean_difference": -0.12, "mean_absolute_difference_as_percent_of_the_mean_size": 5.4, "mean_absolute_difference_in_changes_between_members_as_percent_of_their_mean_size": 16.7}, "rev-vdW-DF2 against r²SCAN+rVV10": {"on_each_member's_sign": {"agree": 3, "disagree": 0}, "on_each_pair's_order": {"agree": 3, "disagree": 0}, "mean_difference": 0.213, "mean_absolute_difference_as_percent_of_the_mean_size": 9.6, "mean_absolute_difference_in_changes_between_members_as_percent_of_their_mean_size": 87.5}, "RPBE against r²SCAN+rVV10": {"on_each_member's_sign": {"agree": 3, "disagree": 0}, "on_each_pair's_order": {"agree": 3, "disagree": 0}, "mean_difference": 0.737, "mean_absolute_difference_as_percent_of_the_mean_size": 33.3, "mean_absolute_difference_in_changes_between_members_as_percent_of_their_mean_size": 116.7}, "CCSD(T) on a cluster against r²SCAN+rVV10": {"on_each_member's_sign": {"agree": 2, "disagree": 0}, "on_each_pair's_order": {"agree": 1, "disagree": 0}, "mean_difference": -0.09, "mean_absolute_difference_as_percent_of_the_mean_size": 4.2, "mean_absolute_difference_in_changes_between_members_as_percent_of_their_mean_size": 28.6}}}]}